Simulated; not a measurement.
{"formula": "CrPt12In3", "space_group": "P4/mmm", "property": "orbital make-up of the electronic states", "method": {"name": "r²SCAN, with Löwdin's projections of the states", "program": "our DFT code", "known_error": "In our tests on 61 crystals, our DFT code and VASP agreed within 0.05 eV on a centre and 1 point on a share nine times in ten, but another choice of orbitals often changes a share by 10 to 60% of itself, and typically moves a centre by 0.1 eV, or by 0.3 for an early metal's d and 0.7 for a metal's p."}, "notes": ["Our DFT code projects the states on free atoms' orbitals, made orthogonal by Löwdin's method, and our own script averages over energy, so counts and shares are approximate.", "A shell's centre is the mean energy of the middle 80% of its filled states, over all its element's atoms, and its marks are the means around their 10% and 90% points. Its count includes its share of the bonds, so a formally empty shell has one too.", "Energies are from the Fermi level, and states are counted down to −12 eV, or −17 for Cr 3d, In 5s and In 5p. A shell may have gaps between its marks, so its centre is a mean and needn't be a level. Weight in a distant band can pull a mark far out, and the centre too.", "Densities of states are of both spins, and are converged to about 5%, except beside narrow peaks and in dips. Those at the Fermi level are averaged over about 0.1 eV, so beside a steep edge they take in its tail.", "The rest of the states lies in shells that aren't named, such as most elements' outer s, or in no orbital, as between the atoms. Most metals' empty p shells aren't projected on, so their neighbours' counts and shares take in part of that weight.", "These states are calculated without spin–orbit coupling, which would split In 5p and Pt 5d.", "The remaining notes are on the crystal's structure and ground state.", "r²SCAN puts the magnetic metals Cr, Fe and Co too low in energy beside many of their compounds, so one that has been made can seem unstable, most of all where that element is among its competing phases.", "r²SCAN can give a metal moments that are too large, or that the real one lacks, and can choose the wrong order."], "structure": {"cell": {"a": 3.997, "c": 15.86}, "sites": [["Cr", "1a", 0, 0, 0], ["Pt", "1c", 0.5, 0.5, 0], ["Pt", "1d", 0.5, 0.5, 0.5], ["Pt", "2h", 0.5, 0.5, 0.2447], ["Pt", "4i", 0, 0.5, 0.1172], ["Pt", "4i", 0, 0.5, 0.3728], ["In", "1b", 0, 0, 0.5], ["In", "2g", 0, 0, 0.2471]], "relaxed_in": "r²SCAN", "starting_structure": "a calculated one from the Alexandria database"}, "values": {"filled_shells": {"Cr 3d": {"electrons_per_atom": 4.8, "centre_eV": -2.22, "lower_mark_eV": -5.3, "upper_mark_eV": -0.4}, "Pt 5d": {"electrons_per_atom": 9.0, "centre_eV": -3.29, "lower_mark_eV": -5.7, "upper_mark_eV": -1.0}, "In 5s": {"electrons_per_atom": 1.2, "centre_eV": -6.48, "lower_mark_eV": -9.2, "upper_mark_eV": -0.7}, "In 5p": {"electrons_per_atom": 2.1, "centre_eV": -4.78, "lower_mark_eV": -7.7, "upper_mark_eV": -1.6}}, "states_at_the_fermi_level_per_eV_per_atom": 0.8, "mean_states_per_eV_per_atom_in_ranges_from_the_fermi_level": {"−1.5 to 0 eV": 0.94, "−0.3 to 0 eV": 0.83, "0 to 0.3 eV": 0.75, "0 to 1.5 eV": 0.33}, "shares_at_the_fermi_level_percent": {"Pt 5d": 80, "Cr 3d": 10, "In 5s": 2, "In 5p": 2, "the rest": 6}, "states_at_the_fermi_level_per_eV_per_atom_of_its_element": {"Cr 3d": 1.31, "Pt 5d": 0.86, "In 5s": 0.084, "In 5p": 0.084}}, "ground_state": {"method": "r²SCAN", "program": "our DFT code", "energy_above_hull_meV_per_atom": 1, "magnetic_order": "antiferromagnetic"}, "notes_on_the_results": {"notes": ["Within 1.5 eV of the Fermi level the density of states, per eV and atom and averaged over about 0.1 eV, is highest (1.42) at the lower end of that range. Within 1.5 eV of the Fermi level it is lowest (0.11) at +1.00 eV."]}, "run_times": {"this_property": ["Our DFT code, r²SCAN single point with density of states (32 atoms, 225 k-points, 1,377-point k-mesh for the density of states, spin-polarised): 6.8 min on 16 vCPUs (AMD EPYC)."]}}